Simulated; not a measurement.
{"formula": "Sb2O3", "space_group": "Fd-3m", "property": "relaxed structure and ground state", "method": {"name": "r²SCAN+D3", "program": "dft", "in_general": "The crystal is relaxed with density functional theory in a plane-wave PAW code, using r²SCAN+D3, with spin. That is r²SCAN, a meta-GGA functional, with the D3(BJ) correction for dispersion forces. DFT starts from a learned potential's guess (PET-MAD or PET-OMat) where that lies near the starting structure, and from the starting structure too where the guess goes far. A few collinear magnetic orders are tried wherever a moment survives, and the relaxation keeps the starting symmetry unless such an order lowers it. All this is at 0 K, for perfectly ordered crystals, without zero-point energy, spin–orbit coupling or a Hubbard U. D3 adds an attraction between pairs of atoms, whose strength goes by their elements and their numbers of neighbours. It is used with Becke–Johnson damping and without its three-body term. D4 has one, but its pair terms differ too, since they depend on charges and have other fitted numbers. In the binding between layers, chains or molecules, that difference outweighed the triples in about half of 38 crystals that we compared. For some elements the pairs' strength can change abruptly with the number of neighbours, which put steps of up to 75 meV per atom in the energies of their measured crystals as we scaled the cells. Such steps turned up with Cr, Mn, Fe, Co, Ni, Ge, Mo, Tc, Ru, Pd, In, Sn, W, Re, Tl and Pb, though seldom with some of them."}, "structure": {"origin_choice": 2, "cell": {"a": 11.119}, "sites": [["Sb", "32e", 0.2406, 0.2406, 0.2406], ["O", "48f", 0.3119, 0.125, 0.125]], "relaxed_in": "r²SCAN+D3", "starting_structure": "a measured one from the Crystallography Open Database", "before_relaxation": {"space_group": "Fd-3m", "origin_choice": 2, "cell": {"a": 11.152}, "sites": [["Sb", "32e", 0.2397, 0.2397, 0.2397], ["O", "48f", 0.3113, 0.125, 0.125]]}}, "values": {"volume_Å3_per_atom": 17.18, "density_g_per_cm3": 5.63, "formation_energy_eV_per_atom": -1.424, "band_gap_eV": 3.51, "least_direct_gap_eV": 3.73, "magnetic_order": "none"}, "measured": ["Measured at an unlisted temperature: a = 11.152 Å (Svensson, Acta Crystallographica B, 1975; COD 9007609). The relaxed volume is 0.9% smaller. In the measured cell, the relaxed fractional coordinates put every atom within 0.02 Å of its measured place."], "notes_on_the_results": {"notes": ["Relaxed Sb₂O₃: space group Fd-3m, 20 atoms in the primitive cell, 17.18 Å³ per atom, 5.63 g/cm³", "Neighbours: Sb has 3 O at 1.98 Å [SbO₃ trigonal pyramid]. O has 2 Sb at 1.98 Å (133° apart). The shortest Sb–Sb distance is 3.64 Å.", "The strongest bonds, judged by their lengths, form separate Sb₄O₆ groups, and the shortest contact between those is Sb–O at 2.90 Å.", "Formation energy: −1.424 eV per atom, from rhombohedral Sb (space group R-3m) and O₂ molecules.", "Magnetism: no moments survive from a start with parallel spins.", "Band gap (r²SCAN+D3): 3.51 eV, indirect, from a point near k = (0.62, 0.62, 0) to Γ. The least direct gap is 3.73 eV, at a point near k = (0.21, 0.01, 0). Here k is in the reciprocal axes of the conventional cell."]}, "run_times": {"this_calculation": ["r²SCAN+D3 single point (20 atoms, 3×3×3 k-mesh, spin-polarised): 7 s on 4 vCPUs (AMD EPYC).", "r²SCAN+D3 relaxation (20 atoms, 3×3×3 k-mesh, 8 steps): 9 s on 4 vCPUs (AMD EPYC).", "r²SCAN+D3 relaxation (20 atoms, 5×5×5 k-mesh, 2 steps): 6 s on 16 vCPUs (AMD EPYC).", "r²SCAN+D3 single point with band energies, 4 runs (20 atoms, 3×3×3 k-mesh): from 6 s (bands at 13 k-points) to 7 s (bands at 15 k-points) on 4 vCPUs (AMD EPYC), summing to 26 s.", "s-dftd3, D3 dispersion energies at several volumes (20 atoms): 1 s on 4 vCPUs (Intel Xeon).", "Together these used 4.5 vCPU-minutes."]}}